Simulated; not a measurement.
{"formula": "CaSnF6", "space_group": "R-3", "property": "orbital make-up of the electronic states", "method": {"name": "r²SCAN, with Löwdin's projections of the states", "program": "our DFT code", "known_error": "In our tests on 61 crystals, our DFT code and VASP agreed within 0.05 eV on a centre and 1 point on a share nine times in ten, but another choice of orbitals often changes a share by 10 to 60% of itself, and typically moves a centre by 0.1 eV, or by 0.3 for an early metal's d and 0.7 for a metal's p."}, "notes": ["Our DFT code projects the states on free atoms' orbitals, made orthogonal by Löwdin's method, and our own script averages over energy, so counts and shares are approximate.", "A shell's centre is the mean energy of the middle 80% of its filled states, over all its element's atoms, and its marks are the means around their 10% and 90% points. Its count includes its share of the bonds, so a formally empty shell has one too.", "What a shell has below the lowest energy that is counted, as in the 2s bands of N, O and F, is left out, so its count can be short.", "Energies are from the valence-band top, and states are counted down to −12 eV, or −17 for Sn 5s. A shell may have gaps between its marks, so its centre is a mean and needn't be a level. Weight in a distant band can pull a mark far out, and the centre too.", "The shares of the highest filled and the lowest empty state are means over any states that are degenerate with them. Those within 0.3 eV can differ, since a flatter band nearby can outweigh that state.", "The empty d shell of Ca is projected on for the shares, and not for the counts.", "The d shell of Ca is wide enough to take in part of the neighbours' states, so its weight in the filled states can be too high.", "These states are calculated without spin–orbit coupling, which would split Sn 5p.", "The remaining notes are on the crystal's structure and ground state.", "The gap of a halide in r²SCAN is typically 25 to 35% too narrow, by our tests."], "caution": "Some of these results are doubtful; see the notes after them.", "values": {"filled_shells": {"Sn 5s": {"electrons_per_atom": 0.5, "centre_eV": -4.89, "lower_mark_eV": -5.0, "upper_mark_eV": -4.8}, "Sn 5p": {"electrons_per_atom": 0.6, "centre_eV": -2.55, "lower_mark_eV": -2.8, "upper_mark_eV": -1.2}, "F 2p": {"electrons_per_atom": 5.7, "centre_eV": -0.96, "lower_mark_eV": -2.9, "upper_mark_eV": -0.1}}, "shares_within_0.3_eV_of_the_valence_band_top_percent": {"F 2p": 99, "Ca 3d": 1}, "shares_within_0.3_eV_of_the_conduction_band_bottom_percent": {"Sn 5s": 39, "F 2p": 16, "the rest": 44}, "shares_of_the_highest_filled_state_percent": {"F 2p": 100}, "shares_of_the_lowest_empty_state_percent": {"Sn 5s": 36, "F 2p": 14, "the rest": 50}}, "structure": {"cell": {"a": 5.669, "c": 14.714}, "sites": [["Ca", "3a", 0, 0, 0], ["Sn", "3b", 0, 0, 0.5], ["F", "18f", 0.0238, 0.4202, 0.2442]], "relaxed_in": "r²SCAN", "starting_structure": "a calculated one from the Materials Project"}, "ground_state": {"method": "r²SCAN", "program": "our DFT code", "energy_above_hull_meV_per_atom": 0, "magnetic_order": "none"}, "notes_on_the_results": {"notes": ["The rest of the states lies in shells that aren't named, such as most elements' outer s, or in no orbital, as between the atoms. At the conduction-band bottom it is so large that the named shells are a poor description. Most metals' empty p shells aren't projected on, so their neighbours' counts and shares take in part of that weight."]}, "run_times": {"this_property": ["Our DFT code, r²SCAN single point with density of states, 2 runs (8 atoms, 6×6×6 k-mesh, 12×12×12 k-mesh for the density of states): 9 to 10 s each on 16 vCPUs (AMD EPYC).", "Of these, the runs added for the analysis of the shells (methods run: r²SCAN) used 2.4 vCPU-minutes.", "Of these, the runs added for the analysis of the band edges (methods run: r²SCAN) used 2.7 vCPU-minutes.", "A calculation may also rest on runs that weren't added for it."]}}